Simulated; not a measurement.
{"formula": "EuS", "space_group": "Fm-3m", "property": "relaxed structure and ground state", "method": {"name": "r²SCAN", "program": "VASP 6.6.1", "in_general": "The crystal is relaxed with density functional theory in VASP, a plane-wave PAW code, using r²SCAN, a meta-GGA functional, with spin. DFT starts from a learned potential's guess (PET-MAD or PET-OMat) where that lies near the starting structure, and from the starting structure too where the guess goes far. A few collinear magnetic orders are tried wherever a moment survives, and the relaxation keeps the starting symmetry unless such an order lowers it. All this is at 0 K, for perfectly ordered crystals, without zero-point energy, spin–orbit coupling, a Hubbard U or long-range dispersion forces. VASP gives the energies, forces and stresses, and our own optimiser moves the atoms and the cell, with the stress corrected for the finite cutoff.", "caveats": ["r²SCAN can make the volume of a compound of divalent Eu 5% too small. It also binds trivalent Eu too weakly, by about 0.6 eV for each Eu atom beyond its usual error, in our test against measurement.", "The ground state's runs didn't search the filling of the open d or f shell, so a state of lower energy, perhaps with a gap, may have been missed."]}, "notes": ["r²SCAN can make the volume of a compound of divalent Eu 5% too small. It also binds trivalent Eu too weakly, by about 0.6 eV for each Eu atom beyond its usual error, in our test against measurement."], "structure": {"cell": {"a": 5.861}, "sites": [["Eu", "4a", 0, 0, 0], ["S", "4b", 0.5, 0.5, 0.5]], "relaxed_in": "r²SCAN", "starting_structure": "a measured one from the Crystallography Open Database", "before_relaxation": {"space_group": "Fm-3m", "cell": {"a": 5.969}, "sites": [["Eu", "4a", 0, 0, 0], ["S", "4b", 0.5, 0.5, 0.5]]}}, "values": {"volume_Å3_per_atom": 25.17, "density_g_per_cm3": 6.07, "formation_energy_eV_per_atom": -2.46, "cohesive_energy_eV_per_atom": 5.04, "band_gap_eV": 0.0, "magnetic_order": "ferromagnetic", "net_spin_moment_μB_per_formula_unit": 6.99, "largest_atomic_spin_moment_μB": 6.77}, "measured": ["Measured at an unlisted temperature: a = 5.969 Å (Nowacki, Zeitschrift für Kristallographie, 1938; COD 8104348). Cells that old were often given in kX units, and so may be 0.2% too short. The relaxed volume is 5.3% smaller."], "notes_on_the_results": {"notes": ["Relaxed EuS: space group Fm-3m, 2 atoms in the primitive cell, 25.17 Å³ per atom, 6.07 g/cm³", "Neighbours: Eu has 6 S at 2.93 Å [EuS₆ octahedron]. S has 6 Eu at 2.93 Å.", "Formation energy: −2.460 eV per atom, from distorted bcc Eu (space group Cmme, antiferromagnetic in r²SCAN) and orthorhombic S₈ (space group Fddd).", "Cohesive energy: 5.04 eV per atom, from free atoms. The elements' own are Eu 2.24, S 2.93.", "Magnetism: ferromagnetic, with a net moment of 6.99 μB per formula unit (μ₀M = 1.619 T). The pairs that S bridges at over 140° are Eu–S–Eu at 5.86 Å (180°). The moments within atomic spheres, whose radii are about 0.4 of each atom's shortest bond and so grow with it, are Eu 6.77, S −0.07 μB.", "This is the lowest state found from five collinear starts. On the structure relaxed from parallel spins, rougher runs with fewer k-points give the states these energies in meV per Eu, by the share of Eu–Eu pairs that are opposed: parallel, 0; 1/4 at 4.14 Å and half at 5.86 Å, +14.8; 2/3 at 4.14 Å and none at 5.86 Å, +29; half at 4.14 Å and all at 5.86 Å, +31. With each relaxed and with the full k-points, the best other state of short period lies 29 meV per Eu higher. An order that turns over less often, as with two layers up and two down, or unevenly, as with one spin in four, lies closer to parallel spins, at +14.3 meV per Eu with the full k-points, but isn't counted as the best other state. The list leaves out further states, from +35 up.", "Band gap (r²SCAN): none, as the valence and conduction bands overlap, by at least 0.21 eV. The density of states at the Fermi level, averaged over about 0.1 eV, is 0.40 per eV per atom. Its spin polarisation is 84%, in favour of the majority spin. It isn't a half-metal: the minority spin has a gap of 2.77 eV, but the Fermi level lies 0.13 eV above it. But r²SCAN puts europium's filled 4f states too high, which often closes a gap, and makes what is said of the two spins unreliable. The electrons here nearly fill whole bands, so the real crystal may well be a semiconductor."], "on_the_method": {"caveats": ["The density of states at the Fermi level, averaged over about 0.1 eV, is 0.40 per eV per atom. Its spin polarisation is 84%, in favour of the majority spin. It isn't a half-metal: the minority spin has a gap of 2.77 eV, but the Fermi level lies 0.13 eV above it. But r²SCAN puts europium's filled 4f states too high, which often closes a gap, and makes what is said of the two spins unreliable."]}}, "run_times": {"this_calculation": ["VASP, r²SCAN single point, 7 runs (spin-polarised, light settings): from 17 s (2 atoms, 5×5×5 k-mesh) to 9.8 min (8 atoms, 256 k-points) on 4 vCPUs (AMD EPYC), summing to 26 min.", "VASP, r²SCAN single point (8 atoms, 1,024 k-points, spin-polarised): 27 min on 16 vCPUs (AMD EPYC).", "The learned potential PET-OMat, finite-difference Hessian to precondition DFT's relaxation, 4 runs: from 7 s to 10 s (both of those: 2 atoms) on 4 vCPUs (AMD EPYC), summing to 33 s.", "VASP, r²SCAN relaxation, 2 runs (2 atoms, spin-polarised, 3 steps): 2.5 min (1,024 k-points) and 5.8 min (13×13×13 k-mesh) on 4 vCPUs (AMD EPYC).", "VASP, r²SCAN relaxation, 2 runs (spin-polarised): 3.2 min (2 atoms, 16×16×16 k-mesh, 3 steps) and 24 min (4 atoms, 1,134 k-points, 8 steps) on 16 vCPUs (Intel Xeon).", "VASP, r²SCAN relaxation (8 atoms, 1,024 k-points, spin-polarised, 3 steps): 29 min on 32 vCPUs (Intel Xeon).", "VASP, r²SCAN single point with band energies (2 atoms, 16×16×16 k-mesh, bands at 119 k-points, spin-polarised): 2.2 min on 16 vCPUs (AMD EPYC).", "Together these used 33 vCPU-hours."]}}